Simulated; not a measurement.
{"formula": "Sc5Au6Al", "space_group": "Immm", "property": "optical response and colour of a metal", "method": {"name": "r²SCAN", "program": "dft", "known_error": "In our tests on 21 metals, its reflectance near 633 nm missed the measured one by 4 percentage points in the median, but by 19 to 28 in copper, TiN and AuAl₂, and in an earlier test by 38 in VN."}, "notes": ["The spectrum is that of independent particles, without local fields or spin–orbit coupling. The free electrons' damping isn't calculated, but taken as 0.1 eV. The transitions between bands are smeared by 0.1 eV, and their lifetimes, which would smooth peaks and dips, are left out.", "A reflectance is a flat surface's at normal incidence, and the colour is that of its mirror reflection in daylight. They and ε are means over polarisations. The film is free-standing and has that mean ε, and the sunlight is AM1.5G. The sphere is far smaller than the wavelength, and a value for a range is a mean over photon energy.", "r²SCAN puts the filled d bands of Au too high, so any transitions from them begin too low, in a true metal by some tenths of an eV.", "The lowest plasmon is taken as the first energy at which ε₁ rises through zero with an ε₂ under 2, or under 5 if that zero is sharp. The strongest peak of energy loss can lie far higher. Over 8 eV ε₁ often grazes zero, so the plasmon can be many eV wide, and another zero could have counted. Its energy hasn't been tested against measurement."], "structure": {"cell": {"a": 4.677, "b": 6.829, "c": 14.071}, "sites": [["Sc", "2a", 0, 0, 0], ["Sc", "4i", 0, 0, 0.3273], ["Sc", "4j", 0.5, 0, 0.1681], ["Au", "4h", 0, 0.2437, 0.5], ["Au", "8l", 0, 0.2698, 0.1547], ["Al", "2d", 0.5, 0, 0.5]], "relaxed_in": "r²SCAN", "starting_structure": "a calculated one from the Alexandria database"}, "values": {"unscreened_plasma_energy_of_free_electrons_eV": 3.66, "least_unscreened_plasma_energy_over_polarisations_eV": 3.1, "polarisation_of_plasmon_and_onset": "along b", "lowest_plasmon_eV": 12.14, "interband_onset_eV": null, "reflectance_percent": {"450 nm": 37, "550 nm": 41, "633 nm": 48, "650 nm": 50}, "permittivity_at_633_nm": {"ε1": -2.5, "ε2": 9.8}, "interband_ε2": {"0.5 eV": 96, "0.75 eV": 60, "1 eV": 37, "1.25 eV": 20, "1.5 eV": 12, "2 eV": 9.5, "3 eV": 9.4, "5 eV": 9.2}, "plasmonic_quality_−ε1/ε2_at_633_nm": 0.25, "colour_CIELAB": {"L*": 71, "a*": 3, "b*": 5, "C*": 6}, "sunlight_absorbed_by_an_opaque_piece_percent": 41, "daylight_through_a_10_nm_film_percent": 42, "width_of_hyperbolic_range_eV": 0.0, "absorption_of_a_small_sphere_in_water_um2_per_um3": {"400 to 700 nm": 23, "700 to 1350 nm": 7.1}, "mean_interband_ε2_from_800_to_2500_nm": 41}, "ground_state": {"method": "r²SCAN", "program": "dft", "energy_above_hull_meV_per_atom": 49, "magnetic_order": "none"}, "notes_on_the_results": {"notes": ["The free electrons' plasma energy is 3.66 eV (3.3 along a, 4.5 along b and 3.1 along c). The plasmon is given for light polarised along b, where the crystal conducts best. That polarisation's ε₁ first rises through zero at 2.12 eV, but with an ε₂ of 8.4 that is too damped to count as a plasmon. The lowest zero that is sharp, or has little loss, is the plasmon at 12.14 eV.", "For light polarised along b, the ε₂ of the transitions between bands is already over 1 at 0.3 eV, the lowest energy that is looked at, so no onset is given. A clear window, in which it stays under 1 just above the plasmon, is looked for only where the plasmon lies under 5 eV.", "At 633 nm, depending on the polarisation, it reflects 49% along a, 44% along b and 50% along c, a contrast of 6 points.", "The absorption of a small sphere of it in water has no strong, clear peak between 0.5 and 5 eV. The sphere's plasmon needs ε₁ near −3.5 and a small ε₂.", "From 2.13 eV to 2.53 eV, ε₁ is negative for one polarisation and positive for another, and that is the widest of several such stretches. But to count as hyperbolic it has to be larger in size than ε₂ in both, and no such range is 0.05 eV wide. Within that stretch it comes nearest at 2.24 eV, where ε is −0.07 + 10i along a, 1.0 + 8.4i along b and −1.2 + 10i along c."]}, "run_times": {"this_property": ["r²SCAN single point with independent-particle optics (12 atoms, 243 k-points, 179 bands, k·p interpolation between the k-points): 1.8 min on 4 vCPUs (Intel Xeon)."]}}